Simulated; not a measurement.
{"formula": "Sr3Al3Ge2SbO14", "space_group": "P321", "property": "point defect", "of": {"defect": "Mg on Al's site"}, "method": {"name": "HSE06 supercell at one k-point, with the atoms held where r²SCAN left them after a search in PBEsol, and corrected for its size", "program": "VASP 6.6.1, with our DFT code for the band gap and the permittivities, and pydefect 0.10.1 for the correction", "known_error": "Only two deep acceptors' levels were checked, which were 0.06 and 0.13 eV deeper than measured; it binds localised holes less deeply than our study in r²SCAN, by up to 2 eV in the widest gaps."}, "notes": ["Charges from +1 to −1 were calculated, in a supercell of 69 atoms whose images lie 9.7 Å apart. There, at one mean-value k-point, away from Γ, VASP relaxed ten defect structures with PBEsol, and then, with r²SCAN, the best at each charge that the defect held. A relaxation stops, often at its first step in the second functional, once it is predicted to gain under 4 meV more in the first or 8 meV in the second, and that gain is counted. One that runs out of steps may have up to 50 meV left. The size correction (after Kumagai and Oba) uses a static permittivity of 9.5 to 12.5 by axis.", "VASP then ran HSE06 on three of the defect's structures and on the perfect cell, with the atoms held. Those are the states that were stable in r²SCAN or might become so, and the hybrid hasn't tested any other charge. The valence-band top is the perfect cell's highest level, moved by r²SCAN's step from its k-point to the true top, and the gap of 5.5 eV is HSE06's by our DFT code. These values leave out spin–orbit coupling, which hardly changes the ground state's gap.", "Each charge's spin was chosen at a k-point that splits degenerate levels, and in PBEsol unless another came close there, so a higher one may be the true one. Only the nearest neighbours are listed, so longer bonds may be left out.", "The remaining notes are on the crystal's structure and ground state.", "The gap in r²SCAN is typically 20 to 30% too narrow, by our tests."], "caution": "Some of these results are doubtful; see the notes after them.", "values": {"host_band_gap_eV": 5.47, "stable_charges": null, "transition_levels": [{"charges": "+1/0", "above_valence_band_eV": null, "below_conduction_band_eV": null}, {"charges": "0/-1", "above_valence_band_eV": 1.12, "below_conduction_band_eV": 4.35}]}, "structure": {"cell": {"a": 8.311, "c": 5.051}, "sites": [["Sr", "3e", 0.4259, 0, 0], ["Al", "3f", 0.7512, 0, 0.5], ["Ge", "2d", "1/3", "2/3", 0.4771], ["Sb", "1a", 0, 0, 0], ["O", "2d", "1/3", "2/3", 0.8167], ["O", "6g", 0.0968, 0.2195, 0.7633], ["O", "6g", 0.1586, 0.6998, 0.334]], "relaxed_in": "r²SCAN", "starting_structure": "a calculated one from the Materials Cloud three-dimensional crystals database, as copied in the data set Massive Atomic Diversity"}, "ground_state": {"method": "r²SCAN", "program": "our DFT code", "energy_above_hull_meV_per_atom": 0, "magnetic_order": "none"}, "notes_on_the_results": {"notes": ["The study in r²SCAN has these doubts. At a charge of +1, but for the move of the valence-band top to HSE06's, holes are bound hardly more deeply than in the perfect crystal, if at all, and may lie on the host. So that charge isn't counted. By this method a hole also traps itself in the perfect crystal, by 0.85 eV, so no more than the rest of its depth binds it to the defect. Whether a charge more positive than 0 is stable isn't known, since that turns on an energy that this method can't give. The hybrid ran only on its structures, so a level beside a charge of +1 isn't settled here either.", "As the Fermi level rises through the gap, the defect's charge seems to go from +1 to 0, then −1. (+1/0) isn't settled, and came out 0.59 eV above the valence-band top and 4.87 eV below the conduction-band bottom. (0/−1) lies 1.12 eV above the valence-band top and 4.35 eV below the conduction-band bottom.", "Counting from the valence-band top, the study from r²SCAN's energies, in the same gap, has (+1/0) unsettled at 0.26 eV; (0/−1) at 1.78 eV. That study's energy at a charge of 0 isn't plain r²SCAN's, whose self-interaction tends to spread a carrier. The trapped hole's energy is taken from its orbital, as calculated in the same structure without that carrier. Not all of that study's levels are settled.", "At a charge of −1, it has 4 O at 1.91 to 1.95 Å, where Al had 4 O at 1.78 Å. At a charge of 0, with one unpaired electron and 78% of the atoms' spin on one O, it has 4 O at 1.89 to 1.99 Å, where Al had 4 O at 1.78 Å. At a charge of +1, with two unpaired electrons and 76% of the atoms' spin on two O, it has 4 O at 1.92 to 1.95 Å, where Al had 4 O at 1.78 Å.", "At a charge of +1, HSE06 leaves a force of 1.1 eV/Å, net of any in the perfect cell, on an atom, so that state might gain up to some tenths of an eV by relaxing. With self-interaction taken out, the study in r²SCAN traps a hole 1.78 eV from the valence-band top, at a charge of 0. Methods can differ by half an eV or more on such a carrier, even on one structure.", "HSE06 often makes so wide a gap too narrow, by a few tenths of an eV or, in the widest, by over 2 eV, so levels may lie further from one edge or both than is given, and one just inside the true gap may be missed."]}, "run_times": {"this_property": ["Our DFT code, r²SCAN single point (23 atoms, 36 k-points): 21 s on 4 vCPUs (Intel Xeon Platinum 8259CL).", "Our DFT code, HSE06 single point with band energies (23 atoms, 36 k-points, bands at 2 k-points): 74 s on 16 vCPUs (AMD EPYC).", "Our DFT code, r²SCAN single point with band energies (23 atoms, 72 k-points, bands at 4 k-points): 18 s on 4 vCPUs (AMD EPYC).", "Our DFT code, r²SCAN DFPT Γ-point phonons, permittivity and Born charges with their ground state (23 atoms, 36 k-points, further k-points of its own for the field's response): 71 s on 16 vCPUs (AMD EPYC).", "pydefect, finite-size charge corrections, 18 runs: 2 to 4 s each on 4 vCPUs (AMD EPYC), summing to 55 s.", "Its runs, timed or not, include those on the perfect crystal, and the semilocal search for the defect's structures."]}}